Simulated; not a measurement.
{"formula": "NaNbO3", "space_group": "Cmcm", "property": "relaxed structure and formation energy", "method": {"name": "r²SCAN", "program": "dft", "known_error": "On oxides and halides in our tests, it missed measured formation enthalpies by 0.07 eV per atom and volumes by 1% on average. Its competing phases and elements may have used any of our builds. Put on one zero, their energies agreed within 0.13 meV per atom in nine of ten, but about one magnetic run in fifty ended in another state."}, "notes": ["A learned potential took the relaxation's first steps, and DFT finished it. No distortion of lower symmetry was looked for, except any that an order of spins or orbitals brings, so the crystal may be unstable against one.", "The hull is built from a list of measured and predicted phases of these elements, in the same method. Most of those were relaxed by a learned potential and then loosely by DFT, which in a few left the potential's cell as it was.", "In our tests the cohesive energies of 22 transition metals missed by 0.4 eV per atom on average, and a compound carries its elements' errors in proportion.", "A label such as Na1 counts that element's sites, in the structure's order.", "The formation energy is relative to bcc Na, bcc Nb and O₂ molecules.", "A real form can lie above another if it is made at high pressure or temperature. DFT can also misrank two forms, as r²SCAN puts rutile above anatase, and hcp Co above bcc.", "The gap in r²SCAN is typically 20 to 30% too narrow, by our tests."], "structure": {"cell": {"a": 7.72, "b": 7.809, "c": 7.819}, "sites": [["Na", "4c", 0, 0.0037, 0.25], ["Na", "4c", 0, 0.5119, 0.25], ["Nb", "8d", 0.25, 0.25, 0], ["O", "8e", 0.2055, 0, 0], ["O", "8f", 0, 0.2924, 0.0405], ["O", "8g", 0.2085, 0.7433, 0.25]], "relaxed_in": "r²SCAN", "before_relaxation": {"source": "a calculated one from the Materials Project", "space_group": "Cmcm", "cell": {"a": 7.851, "b": 7.934, "c": 7.944}, "sites": [["Na", "4c", 0, 0.0035, 0.25], ["Na", "4c", 0, 0.5109, 0.25], ["Nb", "8d", 0.25, 0.25, 0], ["O", "8e", 0.207, 0, 0], ["O", "8f", 0, 0.2911, 0.0392], ["O", "8g", 0.2098, 0.7435, 0.25]]}}, "values": {"formation_energy_eV_per_atom": -2.732, "energy_above_hull_meV_per_atom": 9, "cohesive_energy_eV_per_atom": 5.94, "band_gap_eV": 2.24, "gap_is_direct": false, "least_direct_gap_eV": 2.26, "density_g_per_cm3": 4.62, "volume_Å3_per_atom": 11.78, "magnetic_order": "none", "dimensions_of_bonding": 3, "is_polar": false, "nearest_neighbours_Å": {"Nb–O": 1.98, "Na–O": 2.37}, "neighbours": {"Na1": "10 O at 2.52 to 2.93 Å [2 more O at 3.24 Å]", "Na2": "12 O (4 at 2.37 to 2.42 and 8 at 2.74 to 3.08 Å) [distorted NaO₁₂ cuboctahedron]", "Nb": "6 O at 1.98 Å [NbO₆ octahedron]", "O1": "2 Nb at 1.98 Å (160° apart) and 4 Na (2 at 2.52 and 2 at 3.00 Å)", "O2": "2 Nb at 1.98 Å (153° apart) and 3 Na (1 at 2.37, 1 at 2.74 and 1 at 2.79 Å)", "O3": "2 Nb at 1.98 Å (161° apart) and 4 Na (2 at 2.42 to 2.59 and 2 at 2.93 to 3.08 Å)"}, "shortest_distances_of_other_pairs_Å": {"Na–Nb": 3.32, "Na–Na": 3.84, "Nb–Nb": 3.86}, "lowest_mixture_of_other_formulas": [{"formula": "Na2Nb4O11", "space_group": "Cc", "share_of_atoms": 0.68, "formation_energy_eV_per_atom": -2.81, "structure_is_from": "the Materials Project"}, {"formula": "Na3NbO4", "space_group": "C2/m", "share_of_atoms": 0.32, "formation_energy_eV_per_atom": -2.438, "structure_is_from": "the Materials Project"}], "energy_above_that_mixture_meV_per_atom": -41}, "measured": ["Measured at 813 K: a = 7.858 Å, b = 7.868 Å and c = 7.876 Å (Darlington and Knight, Acta Crystallographica B, 1999; COD 2002942). That crystal was hot, and may have another form when cold. The relaxed one has no thermal expansion. The relaxed volume is 3.2% smaller. In the measured cell, the relaxed fractional coordinates put every atom within 0.22 Å of its measured place.", "Measured on NaNbO3 (Pbcm): band gap 3.4 eV (photoconductivity).", "Measured on NaNbO3 (Pbcm): band gap 3.48 eV.", "Measured on NaNbO3 (Pbcm): band gap 3.26 eV.", "Measured on NaNbO3 (Pbcm): density 4.57 g/cm³ (theoretical (X-ray) density).", "Measured on NaNbO3 (lueshite, Pbcm): density 4.575 g/cm³ (X-ray density).", "Measured on NaNbO3 (orthorhombic, Pbcm): density 4.55 g/cm³.", "Measured on NaNbO3 (rhombic, Pbcm): formation enthalpy -1325 kJ/mol (298 K).", "Measured on NaNbO3 (Pbcm): formation enthalpy -1315.9 kJ/mol (298 K).", "Measured on NaNbO3 (orthorhombic perovskite, Pbcm): formation enthalpy -1299 kJ/mol (powder, 298 K, oxide melt solution calorimetry with thermochemical cycle).", "Measured on NaNbO3 (Pbcm): smallest direct gap 4.45 eV (295 K, spectroscopic ellipsometry).", "Measured on NaNbO3 (Pbcm): volume 11.88 Å³/atom (diffraction).", "Measured on NaNbO3 (Pbcm): volume 11.89 Å³/atom (diffraction).", "Measured on NaNbO3 (Pbcm): volume 11.92 Å³/atom (diffraction)."], "notes_on_the_results": {"notes": ["Through its 10 O, Na1 shares faces with 3 Na and 4 Nb, edges with 3 Na and 4 Nb, and corners with 10 Na. Through its 12 O, Na2 shares faces with 5 Na and 8 Nb, an edge with 1 Na, and corners with 10 Na. Through its 6 O, Nb shares faces with 6 Na, edges with 2 Na, and corners with 6 Nb (Nb–O–Nb 153 to 161°).", "The crystal lies 9 meV per atom above another structure of this formula, a measured one (COD 9013407) in space group R3c. That structure has a formation energy of −2.741 eV per atom and 11.9 Å³ per atom, and is listed with 10 atoms in its primitive cell. On its own mesh of k-points, that structure's gap is 3.3 eV in r²SCAN.", "No moments survive from a start with parallel spins.", "The band gap is indirect, from a point near k = (0.4, 0, 0) to Γ. The least direct gap lies at a point near k = (0.28, 0, 0). Here k is in the reciprocal axes of the conventional cell."]}, "run_times": {"relaxation_and_ground_state": ["The learned potential PET-MAD, first guess at the structure, which DFT may not use (20 atoms): 13 s on 4 vCPUs (Intel Xeon).", "r²SCAN single point, 2 runs (20 atoms): 11 s (150 k-points) and 14 s (36 k-points, spin-polarised) on 4 vCPUs.", "r²SCAN relaxation (20 atoms, 36 k-points, 4 steps): 15 s on 4 vCPUs (Intel Xeon).", "r²SCAN single point with band energies (20 atoms, 36 k-points, bands at 67 k-points): 8 s on 16 vCPUs (Intel Xeon).", "r²SCAN single point with band energies (20 atoms, 36 k-points, bands at 40 k-points): 17 s on 4 vCPUs (Intel Xeon).", "Together these used 6.8 vCPU-minutes."]}}